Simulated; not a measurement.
{"formula": "Rb2MnInBr6", "space_group": "Fm-3m", "property": "band gap", "method": {"name": "HSE06, without phonons or spin–orbit coupling", "program": "dft", "known_error": "In our tests HSE06 left no gap in two magnets that are measured to have one of about 1 eV or more."}, "notes": ["The calculation keeps the crystal's symmetry, so it could miss a gap that needs orbitals or charges to order, or atoms to pair.", "The remaining notes are on the crystal's structure and ground state.", "r²SCAN+U+rVV10 can choose the wrong magnetic order, or give one to a crystal that really has none."], "caution": "The crystal's structure or ground state is in some doubt; see the notes after the results.", "structure": {"cell": {"a": 10.948}, "sites": [["Rb", "8c", 0.25, 0.25, 0.25], ["Mn", "4a", 0, 0, 0], ["In", "4b", 0.5, 0.5, 0.5], ["Br", "24e", 0.2422, 0, 0]], "relaxed_in": "r²SCAN+U+rVV10 (U = 1.7 eV on Mn)", "starting_structure": "a calculated one from the Open Quantum Materials Database"}, "values": {"band_gap_eV": 0.0, "sizes_of_the_largest_moments_within_atomic_spheres_μB": {"Mn": 4.46, "In": 0.18}}, "ground_state": {"method": "r²SCAN+U+rVV10", "program": "dft", "energy_above_hull_meV_per_atom": 73, "band_gap_eV": 0.0, "magnetic_order": "antiferromagnetic"}, "notes_on_the_results": {"notes": ["The remaining notes are on the crystal's structure and ground state.", "In its magnetic order, a distortion strains the crystal by up to 0.4% and shifts atoms by up to 0.09 Å, which is averaged out in the structure that is given.", "The crystal comes out as a metal with its U, which suits insulators: a U favours moments, and an order of charges or orbitals that would open a gap can be missed."]}, "run_times": {"this_property": ["HSE06 single point with band energies, 2 runs (40 atoms, 16 k-points, bands at 1 k-point, spin-polarised): 1.8 to 2.1 min each on 32 vCPUs (Intel Xeon).", "PBEsol+U single point, 2 runs (40 atoms, 4 k-points, spin-polarised): 13 to 15 s each on 4 vCPUs (Intel Xeon).", "PBEsol+U search for the lowest filling of the orbitals (40 atoms, 4 k-points, spin-polarised, light settings): 56 s on 4 vCPUs (Intel Xeon).", "Together these used 2.1 vCPU-hours."]}}